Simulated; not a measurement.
{"formula": "LaFeRhP2", "space_group": "I-4m2", "property": "orbital make-up of the electronic states", "method": {"name": "r²SCAN, with Löwdin's projections of the states", "program": "our DFT code", "known_error": "In our tests on 61 crystals, our DFT code and VASP agreed within 0.05 eV on a centre and 1 point on a share nine times in ten, but another choice of orbitals often changes a share by 10 to 60% of itself, and typically moves a centre by 0.1 eV, or by 0.3 for an early metal's d and 0.7 for a metal's p."}, "notes": ["Our DFT code projects the states on free atoms' orbitals, made orthogonal by Löwdin's method, and our own script averages over energy, so counts and shares are approximate.", "A shell's centre is the mean energy of the middle 80% of its filled states, over all its element's atoms, and its marks are the means around their 10% and 90% points. Its count includes its share of the bonds, so a formally empty shell has one too.", "Energies are from the Fermi level, and states are counted down to −12 eV, or −17 for La 5d and P 3p. A shell may have gaps between its marks, so its centre is a mean and needn't be a level. Weight in a distant band can pull a mark far out, and the centre too.", "Densities of states are of both spins, and are converged to about 5%, except beside narrow peaks and in dips. Those at the Fermi level are averaged over about 0.1 eV, so beside a steep edge they take in its tail.", "The rest of the states lies in shells that aren't named, such as most elements' outer s, or in no orbital, as between the atoms. Most metals' empty p shells aren't projected on, so their neighbours' counts and shares take in part of that weight.", "The d shell of La is wide enough to take in part of the neighbours' states, so its weight in the filled states and at the Fermi level can be too high.", "The f shell of La is empty in the free atom, so its count is mixed in from other states, and its weight in the filled states and at the Fermi level depends much on the projection.", "The remaining notes are on the crystal's structure and ground state.", "r²SCAN puts the magnetic metals Cr, Fe and Co too low in energy beside many of their compounds, so one that has been made can seem unstable, most of all where that element is among its competing phases.", "r²SCAN can give a metal moments that are too large, or that the real one lacks, and can choose the wrong order."], "structure": {"cell": {"a": 3.983, "c": 10.954}, "sites": [["La", "2a", 0, 0, 0], ["Fe", "2c", 0, 0.5, 0.25], ["Rh", "2d", 0, 0.5, 0.75], ["P", "4e", 0, 0, 0.3569]], "relaxed_in": "r²SCAN", "starting_structure": "a calculated one from the Alexandria database"}, "values": {"filled_shells": {"La 5d": {"electrons_per_atom": 2.2, "centre_eV": -2.92, "lower_mark_eV": null, "upper_mark_eV": -0.2}, "La 4f": {"electrons_per_atom": 0.2, "centre_eV": -1.97, "lower_mark_eV": -5.8, "upper_mark_eV": -0.2}, "Fe 3d": {"electrons_per_atom": 6.8, "centre_eV": -2.53, "lower_mark_eV": -4.9, "upper_mark_eV": -0.6}, "Rh 4d": {"electrons_per_atom": 8.3, "centre_eV": -3.53, "lower_mark_eV": -6.0, "upper_mark_eV": -1.0}, "P 3p": {"electrons_per_atom": 3.6, "centre_eV": -4.38, "lower_mark_eV": -6.1, "upper_mark_eV": -1.2}}, "states_at_the_fermi_level_per_eV_per_atom": 0.72, "mean_states_per_eV_per_atom_in_ranges_from_the_fermi_level": {"−1.5 to 0 eV": 0.69, "−0.3 to 0 eV": 0.97, "0 to 0.3 eV": 0.6, "0 to 1.5 eV": 0.57}, "shares_at_the_fermi_level_percent": {"Fe 3d": 34, "La 5d": 20, "Rh 4d": 19, "P 3p": 17, "La 4f": 3, "the rest": 8}, "states_at_the_fermi_level_per_eV_per_atom_of_its_element": {"La 5d": 0.71, "La 4f": 0.12, "Fe 3d": 1.22, "Rh 4d": 0.69, "P 3p": 0.31}}, "ground_state": {"method": "r²SCAN", "program": "our DFT code", "energy_above_hull_meV_per_atom": 46, "magnetic_order": "antiferromagnetic"}, "notes_on_the_results": {"notes": ["Part of La 5d lies far down, among the s bands, which pull its lower mark down to −8.9 eV, so that isn't given as a value.", "Within 1.5 eV of the Fermi level the density of states, per eV and atom and averaged over about 0.1 eV, is highest (1.09) at −0.95 eV. It stays above half of that from −1.28 to −0.78 eV. Within 1.5 eV of the Fermi level it is lowest (0.26) at −0.60 eV."]}, "run_times": {"this_property": ["Our DFT code, r²SCAN single point with density of states (10 atoms, 7×7×7 k-mesh, 2,028-point k-mesh for the density of states, spin-polarised): 1.9 min on 16 vCPUs (AMD EPYC)."]}}